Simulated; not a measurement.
{"formula": "Li4Cu3FeO8", "space_group": "R-3m", "property": "band gap", "method": {"name": "HSE06, without phonons or spin–orbit coupling", "program": "dft", "known_error": "In our tests on 44 magnetic insulators of 3d metals, HSE06 missed the measured gap, mostly an edge of absorption, by 0.7 eV on average, and was usually too wide."}, "notes": ["The remaining notes are on the crystal's structure and ground state.", "r²SCAN+U can choose the wrong magnetic order, or give one to a crystal that really has none."], "structure": {"cell": {"a": 5.802, "c": 14.34}, "sites": [["Li", "3a", 0, 0, 0], ["Li", "9e", 0.5, 0, 0], ["Cu", "9d", 0.5, 0, 0.5], ["Fe", "3b", 0, 0, 0.5], ["O", "6c", 0, 0, 0.242], ["O", "18h", 0.1682, 0.8318, 0.5772]], "relaxed_in": "r²SCAN+U (U = 2.5 eV on Fe)", "starting_structure": "a calculated one from the Materials Project"}, "values": {"band_gap_eV": 2.08, "gap_type": null, "least_direct_gap_eV": null, "sizes_of_the_largest_moments_within_atomic_spheres_μB": {"Fe": 4.02, "Cu": 1.07, "O": 0.44}}, "ground_state": {"method": "r²SCAN+U", "program": "dft", "energy_above_hull_meV_per_atom": 27, "band_gap_eV": 0.78, "magnetic_order": "antiferromagnetic"}, "notes_on_the_results": {"notes": ["Whether the gap is direct is left open, since the calculated cell, of 32 atoms, is nearly 8 copies of a smaller one, whose bands it folds together."]}, "run_times": {"this_property": ["HSE06 single point with band energies (32 atoms, 36 k-points, bands at 2 k-points, spin-polarised): 2.5 min on 16 vCPUs (Intel Xeon)."]}}